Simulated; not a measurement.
{"formula": "Cd4Se3S", "space_group": "Pmn2_1", "property": "point defect", "of": {"defect": "S vacancy"}, "method": {"name": "r²SCAN+rVV10 supercell at one k-point, searched from several starting structures in PBEsol, corrected for its size, and set against HSE06's band edges", "program": "VASP 6.6.1, with our DFT code for the band edges and the permittivity, and pydefect 0.10.1 for the correction", "known_error": "Seven anion vacancies' levels were 0.6 eV from measured ones on average; formation energies were 0.5 eV off for Schottky and Frenkel pairs, nearly all in halides, and a like calculation of neutral oxygen vacancies was 0.8 eV off."}, "notes": ["Charges from +2 to 0 were calculated, in a supercell of 48 atoms whose images lie 10.2 Å apart. There, at one mean-value k-point, away from Γ, VASP relaxed seven defect structures with PBEsol, and then, with r²SCAN+rVV10, the best at each charge that the defect held. A relaxation stops, often at its first step in the second functional, once it is predicted to gain under 4 meV more in the first or 8 meV in the second, and that gain is counted. One that runs out of steps may have up to 50 meV left. The size correction (after Kumagai and Oba) uses a static permittivity of 9.2 to 9.8 by axis.", "The remaining notes are on the crystal's structure and ground state.", "The gap in r²SCAN+rVV10 is typically 20 to 30% too narrow, by our tests."], "caution": "Some of these results are doubtful; see the notes after them.", "values": {"host_band_gap_eV": 1.72, "stable_charges": [2, 0], "further_charges_may_be_stable": true, "transition_levels": [{"charges": "+2/0", "above_valence_band_eV": 0.82, "below_conduction_band_eV": 0.91}], "formation_energy_with_fermi_level_at_valence_band_top_eV": {"+2": -0.48, "+1": 0.87, "0": 1.15}, "formation_energy_with_fermi_level_in_mid_gap_eV": 1.15, "growth_for_these_energies": {"favours_the_defect": "most", "chemical_potentials_from_elements_at_0_K_eV": {"S": -1.57}, "in_equilibrium_with": ["elemental Cd", "solid CdSe from the Materials Project"]}, "opposite_growth": {"chemical_potentials_from_elements_at_0_K_eV": {"S": -0.12}, "in_equilibrium_with": ["elemental Se", "solid CdS from the Materials Project"], "adds_to_formation_energy_eV": 1.45}}, "structure": {"cell": {"a": 8.544, "b": 7.399, "c": 6.966}, "sites": [["Cd", "2a", 0, 0.1551, 0], ["Cd", "2a", 0, 0.83, 0.4846], ["Cd", "4b", 0.2437, 0.6707, 0.0009], ["Se", "2a", 0, 0.1633, 0.6203], ["Se", "4b", 0.2491, 0.3324, 0.1211], ["S", "2a", 0, 0.8316, 0.1202]], "relaxed_in": "r²SCAN+rVV10", "starting_structure": "a calculated one from the Alexandria database"}, "ground_state": {"method": "r²SCAN+rVV10", "program": "our DFT code", "energy_above_hull_meV_per_atom": 2, "magnetic_order": "none"}, "notes_on_the_results": {"notes": ["Aligned by the mean electrostatic potential, HSE06's valence-band top lies 0.29 eV below r²SCAN+rVV10's, and its conduction-band bottom 0.25 eV above r²SCAN+rVV10's, whose gap is 1.19 eV with the supercell's settings. Unless it is said below, a deep level stays put while those edges move, so its depth changes by that edge's shift.", "The level (+2/0) takes more than one electron at once (negative U), and there the charge +1 lies 0.53 eV higher.", "At a charge of +2, its 4 nearest Cd (at first 2.54 Å away) move about 0.7 Å outwards. At a charge of 0, its 4 nearest Cd (at first 2.54 Å away) move by up to 0.6 Å outwards and 0.6 Å inwards.", "These energies put the crystal 2 meV per atom above its competing phases of other formulas, which is within the functional's error, so it is taken as level with them, which narrows the chemical potentials' range or fixes them.", "No run was made at a negative charge, since the search stops where PBEsol shows no level of the defect's own for more electrons, so such a state isn't ruled out.", "With the Fermi level less than 0.24 eV above the valence-band top its energy is below zero, so it would form until it had pushed the Fermi level back."]}, "run_times": {"this_property": ["Our DFT code, r²SCAN single point, 2 runs (16 atoms): 14 s (24 k-points) and 53 s (96 k-points) on 4 vCPUs (AMD EPYC).", "Our DFT code, r²SCAN single point with band energies (16 atoms, 24 k-points, bands at 54 k-points): 22 s on 16 vCPUs (AMD EPYC).", "Our DFT code, r²SCAN single point with band energies, 2 runs (16 atoms, bands at 4 k-points): 22 s (24 k-points) and 43 s (54 k-points) on 4 vCPUs (AMD EPYC).", "Our DFT code, HSE06 single point (16 atoms, 36 k-points): 3.8 min on 16 vCPUs (AMD EPYC).", "Our DFT code, r²SCAN DFPT Γ-point phonons, permittivity and Born charges with their ground state (16 atoms, 54 k-points, 250-point k-mesh for the density and further k-points of its own for the field's response): 6.5 min on 16 vCPUs (AMD EPYC).", "pydefect, finite-size charge corrections, 7 runs: 2 to 3 s each on 4 vCPUs, summing to 17 s.", "Its runs, timed or not, include those on the perfect crystal, and any on an element, but not those behind its hull of competing phases."]}}